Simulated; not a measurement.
{"material": "amorphous Si₆₂Sr₃₈ oxynitride with 37% N", "family": "silicate glasses and oxynitrides", "design": {"base": "Si", "second": "Sr", "second_percent": 38, "third": null, "third_percent": 0, "fourth": null, "fourth_percent": 0, "nitrogen": 37}, "nominal_atomic_percent": {"N": 21.37, "O": 36.39, "Si": 26.19, "Sr": 16.05}, "method": "One cell of this glass, which learned potentials quenched from the melt and DFT then relaxed. One cell's values scatter about the glass's. Springs kept the hot anions from pairing. So fast a quench leaves more disorder than a real glass has, and the composition may really crystallise or unmix. VASP then calculated the cells in r²SCAN+rVV10 at one k-point, without spin. A cell counts as relaxed if no force is over 0.15 eV/Å. A learned potential proposes how the ions follow a strain or a field, and directions in which it slides are pinned. That can leave one cell's modulus a fifth too high. The moduli are Voigt's averages, an upper bound. Neighbours are counted within 1.32 times the cation's usual distance to its three nearest anions, and their means are over the cations. The mean bond length averages each kind of bond's median. The formation energy is from the elements' crystals and molecules, whose runs had their own cutoff and k-meshes, with no correction. The electrons' responses are plain r²SCAN's. The spectrum is of independent electrons on a finer mesh, with the empty bands raised by HSE06's shift. Tauc's line is fitted where α is 30,000 to 200,000 per cm, and no gap is given where it ends well below the cells' lowest transitions. The index is at 633 nm, from ε∞ in a finite field, with that spectrum's dispersion.", "check_against_measurements": {"summary": "Against measurements on dense films and bulk glasses of oxides and oxynitrides, this method's mean error, and its root-mean-square error in a change, were: density 1% low and 5% (45 cases); Young's modulus 18% low and 21% (29 cases); index 1% high and 3% (34 cases); dielectric constant κ 3% low and 37% (76 cases); Tauc gap 13% low and 23% (31 cases, and 1 with no value). Over amorphous materials of all sorts, they were 1% high and 2% for 50 bond lengths, and 1% high and 13% for 53 coordination numbers. No formation energy or thermal conductivity was compared.", "properties": {"density": {"bar": "met", "least_change_taken_as_resolved": "12%"}, "Young's modulus": {"bar": "missed, with an error in a change of 21% (23% among films), against a bar of 11% and 64% for predicting no change", "least_change_taken_as_resolved": "26%"}, "refractive index": {"bar": "missed, with an error in a change of 4.1% among films, against a bar of 3.5% and 19% for predicting no change", "least_change_taken_as_resolved": "7%"}, "dielectric constant κ": {"bar": "missed, with an error in a change of 37% (45% among films), against a bar of 15% and 90% for predicting no change", "least_change_taken_as_resolved": "57%"}, "Tauc gap": {"bar": "missed, with an error in a change of 23%, against a bar of 9% and 39% for predicting no change", "least_change_taken_as_resolved": "26%"}, "mean bond length": {"bar": "missed, with an error in a change of 2.7% among films, against a bar of 2% and 22% for predicting no change", "least_change_taken_as_resolved": "4%"}, "mean coordination number": {"bar": "missed, with an error in a change of 13% (15% among films), against a bar of 10% and 69% for predicting no change", "least_change_taken_as_resolved": "17%"}}}, "atoms_in_the_cell": {"N": 22, "O": 38, "Si": 27, "Sr": 17}, "density_g_per_cm3": 3.635, "youngs_modulus_gpa": 96.789, "mean_coordination": 5.045, "mean_bond_length_angstrom": 2.162, "formation_energy_ev_per_atom": -2.451, "static_dielectric_constant": 11.124, "refractive_index": 1.786, "tauc_gap_ev": 5.1, "bulk_modulus_gpa": 77.656, "shear_modulus_gpa": 37.449, "electronic_dielectric_constant": 3.116, "hse06_gap_between_levels_at_gamma_ev": 4.555, "failures": [], "structure_from_the_learned_potential": {"cubic_cell_side_angstrom": 11.324, "positions_angstrom": {"N": [[5.182, 9.117, 8.912], [11.239, 9.005, 3.952], [9.522, 3.235, 4.974], [4.456, 10.177, 6.873], [7.733, 2.23, 8.674], [7.995, 4.543, 7.026], [4.142, 1.518, 2.335], [7.243, 9.619, 6.786], [0.243, 2.741, 2.959], [3.427, 5.001, 8.534], [5.318, 0.675, 8.968], [2.061, 2.444, 8.762], [9.591, 8.207, 6.292], [5.086, 9.115, 0.268], [7.799, 5.427, 4.282], [6.821, 0.204, 2.795], [5.227, 2.774, 6.937], [10.275, 4.063, 8.718], [5.016, 0.72, 4.825], [9.66, 2.925, 0.78], [1.339, 5.211, 9.909], [8.0, 4.319, 10.246]], "O": [[8.817, 9.853, 3.297], [5.447, 7.58, 6.485], [3.265, 4.293, 2.455], [9.167, 7.376, 2.777], [0.663, 7.077, 5.59], [4.472, 3.297, 4.456], [2.912, 5.901, 5.243], [1.993, 7.533, 8.383], [9.656, 10.804, 7.096], [5.704, 3.867, 2.207], [11.16, 0.572, 5.273], [2.845, 11.017, 8.931], [6.592, 8.787, 2.62], [6.18, 6.922, 10.161], [0.577, 9.541, 6.527], [11.013, 10.778, 10.628], [10.655, 9.128, 1.361], [3.176, 3.579, 10.996], [0.86, 2.099, 0.439], [10.52, 6.772, 9.047], [10.558, 0.497, 1.78], [1.408, 6.43, 3.053], [5.656, 3.287, 9.578], [4.432, 10.202, 2.656], [8.275, 5.264, 1.464], [1.515, 10.626, 1.297], [2.818, 10.285, 4.778], [4.308, 7.562, 2.462], [0.619, 0.392, 7.882], [7.017, 1.786, 0.062], [7.013, 2.732, 4.919], [10.31, 5.454, 11.208], [8.068, 9.843, 0.751], [0.658, 4.555, 4.981], [2.828, 0.955, 6.538], [10.296, 5.066, 3.112], [3.612, 7.072, 10.353], [8.897, 9.119, 8.954]], "Si": [[10.039, 8.81, 2.854], [4.33, 3.134, 2.728], [2.172, 0.96, 8.061], [5.746, 9.029, 7.211], [10.791, 3.748, 4.024], [8.088, 4.05, 5.355], [7.138, 2.832, 10.226], [11.059, 8.476, 5.506], [5.016, 8.081, 10.305], [8.793, 9.33, 7.349], [10.957, 2.124, 1.511], [5.09, 8.859, 1.898], [5.859, 2.118, 8.323], [11.201, 11.051, 6.584], [8.599, 3.8, 8.461], [7.547, 10.124, 2.229], [9.11, 4.394, 0.272], [10.96, 5.346, 9.65], [4.446, 10.667, 8.534], [3.807, 11.173, 5.678], [2.544, 3.879, 9.542], [8.84, 5.752, 2.969], [2.589, 6.325, 9.231], [1.448, 5.973, 4.557], [11.277, 10.623, 0.863], [5.465, 2.32, 5.366], [5.135, 0.332, 3.069]], "Sr": [[5.002, 5.031, 0.168], [10.233, 5.759, 6.769], [8.517, 7.62, 10.875], [3.118, 1.088, 0.028], [2.806, 3.669, 6.428], [2.913, 8.164, 6.325], [1.295, 4.628, 1.281], [7.49, 7.992, 4.841], [4.919, 5.737, 3.824], [1.452, 0.608, 3.493], [8.649, 0.657, 5.024], [7.25, 10.883, 10.133], [0.191, 9.001, 9.07], [7.61, 2.489, 2.255], [5.83, 5.505, 8.044], [2.132, 8.712, 2.644], [10.867, 1.782, 9.742]]}}, "structure_relaxed_by_dft": {"cubic_cell_side_angstrom": 11.306, "positions_angstrom": {"N": [[5.146, 9.088, 8.837], [11.292, 9.019, 3.933], [9.545, 3.246, 5.043], [4.455, 10.194, 6.823], [7.704, 2.237, 8.68], [7.984, 4.552, 7.044], [4.241, 1.541, 2.292], [7.237, 9.651, 6.718], [0.24, 2.666, 2.975], [3.445, 5.046, 8.54], [5.308, 0.673, 8.948], [2.071, 2.486, 8.705], [9.596, 8.206, 6.286], [5.153, 9.186, 0.203], [7.818, 5.419, 4.3], [6.859, 0.174, 2.84], [5.204, 2.78, 6.932], [10.246, 4.044, 8.74], [5.033, 0.733, 4.807], [9.628, 2.905, 0.799], [1.337, 5.219, 9.895], [7.982, 4.319, 10.256]], "O": [[8.843, 9.802, 3.315], [5.452, 7.593, 6.406], [3.284, 4.303, 2.423], [9.212, 7.341, 2.803], [0.669, 7.068, 5.562], [4.477, 3.315, 4.442], [2.934, 5.932, 5.209], [1.953, 7.543, 8.369], [9.648, 10.724, 7.312], [5.736, 3.92, 2.216], [10.906, 0.507, 5.306], [2.829, 11.022, 8.871], [6.633, 8.749, 2.56], [6.137, 6.905, 10.145], [0.581, 9.552, 6.526], [10.955, 10.735, 10.571], [10.667, 9.071, 1.341], [3.162, 3.572, 10.979], [0.831, 2.088, 0.408], [10.472, 6.744, 9.038], [10.529, 0.461, 1.747], [1.411, 6.423, 3.016], [5.624, 3.292, 9.577], [4.475, 10.176, 2.63], [8.273, 5.268, 1.479], [1.508, 10.597, 1.256], [2.825, 10.264, 4.727], [4.352, 7.528, 2.316], [0.612, 0.463, 7.846], [6.978, 1.788, 0.09], [7.014, 2.737, 4.936], [10.306, 5.433, 11.212], [8.138, 9.856, 0.756], [0.705, 4.537, 4.954], [2.803, 0.976, 6.471], [10.3, 5.002, 3.102], [3.568, 7.136, 10.358], [8.726, 8.962, 8.958]], "Si": [[10.075, 8.778, 2.852], [4.363, 3.154, 2.712], [2.171, 1.0, 8.012], [5.735, 9.043, 7.148], [10.793, 3.699, 4.039], [8.098, 4.044, 5.38], [7.106, 2.84, 10.235], [11.063, 8.48, 5.487], [5.002, 8.098, 10.26], [8.741, 9.267, 7.368], [10.929, 2.097, 1.507], [5.137, 8.861, 1.829], [5.837, 2.126, 8.324], [11.116, 11.027, 6.642], [8.57, 3.807, 8.478], [7.596, 10.105, 2.234], [9.096, 4.381, 0.291], [10.943, 5.328, 9.647], [4.43, 10.659, 8.49], [3.799, 11.176, 5.625], [2.551, 3.9, 9.519], [8.856, 5.72, 2.985], [2.569, 6.349, 9.232], [1.461, 5.971, 4.526], [11.249, 10.578, 0.823], [5.454, 2.332, 5.359], [5.167, 0.335, 3.052]], "Sr": [[4.957, 5.059, 0.194], [10.252, 5.706, 6.746], [8.469, 7.558, 10.913], [3.102, 1.091, 0.062], [2.822, 3.709, 6.41], [2.898, 8.171, 6.328], [1.288, 4.594, 1.28], [7.513, 7.97, 4.803], [4.934, 5.775, 3.804], [1.22, 0.436, 3.572], [8.42, 0.545, 5.184], [7.231, 10.861, 10.149], [0.108, 8.946, 9.035], [7.606, 2.478, 2.286], [5.835, 5.558, 8.011], [2.181, 8.669, 2.554], [10.804, 1.752, 9.712]]}}, "run_times": ["melt and quench on the learned potential PET-MAD-S 1.6 (with VASP's single points, to correct its pressure), 6 runs (102 to 104 atoms): 3,918 to 5,183 s each on 4 vCPUs (Intel Xeon).", "r²SCAN+rVV10 relaxation in VASP, 6 runs (102 to 104 atoms): 236 to 2,550 s each on 16 vCPUs (AMD EPYC, Intel Xeon).", "r²SCAN response to a field in VASP, 4 runs (102 to 104 atoms): 689 to 954 s each on 16 vCPUs (Intel Xeon).", "r²SCAN+rVV10 force constants in VASP, 4 runs (102 to 104 atoms): 433 to 852 s each on 16 vCPUs (AMD EPYC, Intel Xeon).", "r²SCAN+rVV10 elastic constants in VASP, 6 runs (102 to 104 atoms): 673 to 1,516 s each on 16 vCPUs (AMD EPYC, Intel Xeon).", "HSE06 levels in VASP, 4 runs (102 to 104 atoms): 178 to 289 s each on 16 vCPUs (AMD EPYC, Intel Xeon).", "r²SCAN optical spectrum in VASP, 4 runs (102 to 104 atoms): 451 to 1,114 s each on 16 vCPUs (AMD EPYC, Intel Xeon)."]}